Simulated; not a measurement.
{"material": "amorphous B₀.₈Si₀.₂O₁.₆ on Si₃Ge", "family": "amorphous insulators on silicon, germanium and other cubic channels", "design": {"channel": "Si3Ge", "host": "B", "guest": "Si", "share": 0.2, "nitrogen": 0}, "what": "one cell of amorphous B₀.₈Si₀.₂O₁.₆", "formula": "B40O80Si10", "method": "Quenched from the melt with the learned potential PET-MAD, which also gave the vibrations, and relaxed with its cell in r²SCAN (our DFT code). The gap with vibrations is from one snapshot, so its difference from the gap at rest is noisy. A gap is at Γ. It passes over one filled level for every 20 anions, and up to as many empty ones that are spread over fewer than ten atoms. The optical permittivity is from r²SCAN in VASP.", "check_against_measurements": {"summary": "This method failed its check, against internal photoemission from one group on 12 channels and photoemission from seven groups on silicon. Between channels, a change in the insulator's conduction edge over the channel's valence edge was 0.68 eV off (root mean square), where 0.5 was allowed and predicting no change gives 0.70. A change of insulator was 0.69 eV off for electrons, against 0.64, and 0.87 for holes, against 0.92. Without silica, both were about twice as far off as predicting no change. Against internal photoemission, the conduction edges of insulators other than silica lay 0.5 eV too low on silicon, on average, and 0.5 eV too high on germanium. Barriers for holes were 0.7 eV too high on average, and Al₂O₃'s and HfO₂'s on silicon 0.9 to 2.3 eV too high. Nine of the alloy channels weren't compared, SiGe among them. The channel's gap, which the barrier for electrons subtracts, is unchecked, as are the density, the permittivity and the bonds.", "properties": {}}, "caveats": ["By our own rule, a cell is partly crystallised if its cations' strongest Bragg peak is over half a perfect crystal's. Glassy ones have 0.15 to 0.4 of it, and some lie between.", "The hybrid's gaps of these glasses can miss those of real films by about 2 eV either way. Silica's is 9.9 eV against a measured 8.9 (Afanas'ev and Stesmans, 2000)."], "quench_ps": 13.8, "partly_crystallised": false, "density_g_cm3": 1.716, "optical_permittivity_zz": 1.996, "gap_ev": {"r2scan": 6.476, "hse06": 7.5, "dielectric_dependent_pbe0": 10.709, "dielectric_dependent_pbe0_with_vibrations": 10.37}, "cations": {"B": {"anions_around": 2.925, "median_bond_angstrom": 1.364}, "Si": {"anions_around": 4.0, "median_bond_angstrom": 1.618}}, "largest_force_left_ev_angstrom": 0.069, "structure_from_learned_potential": {"lattice_angstrom": [[12.293, 0.0, 0.0], [0.0, 12.293, 0.0], [0.0, 0.0, 12.293]], "sites_fractional": [["O", 0.5868, 0.704, 0.6945], ["B", 0.8984, 0.796, 0.3739], ["B", 0.3895, 0.9262, 0.2513], ["O", 0.8675, 0.9245, 0.7317], ["O", 0.211, 0.0857, 0.1255], ["O", 0.2916, 0.9752, 0.2638], ["O", 0.7536, 0.3048, 0.3375], ["O", 0.0542, 0.077, 0.0115], ["B", 0.7246, 0.6199, 0.2559], ["O", 0.5992, 0.9995, 0.372], ["B", 0.2269, 0.7815, 0.5354], ["O", 0.8103, 0.5961, 0.1893], ["O", 0.9351, 0.4198, 0.6638], ["Si", 0.0741, 0.0824, 0.5785], ["O", 0.1631, 0.0035, 0.6325], ["O", 0.7488, 0.8782, 0.016], ["O", 0.6445, 0.1573, 0.2767], ["O", 0.09, 0.3678, 0.4223], ["B", 0.5166, 0.9385, 0.4098], ["O", 0.026, 0.9926, 0.8202], ["O", 0.4522, 0.6925, 0.1433], ["O", 0.3511, 0.0276, 0.635], ["Si", 0.8725, 0.5227, 0.1003], ["O", 0.8764, 0.3963, 0.1371], ["O", 0.4237, 0.4199, 0.9532], ["B", 0.0966, 0.5331, 0.1025], ["O", 0.0476, 0.0367, 0.4563], ["O", 0.5407, 0.8165, 0.9911], ["B", 0.22, 0.6209, 0.8787], ["B", 0.2261, 0.8091, 0.958], ["B", 0.6569, 0.0492, 0.2907], ["Si", 0.6517, 0.4734, 0.7426], ["O", 0.7311, 0.4857, 0.6396], ["O", 0.8356, 0.2781, 0.9861], ["B", 0.8612, 0.2964, 0.8811], ["O", 0.7988, 0.9627, 0.5526], ["B", 0.5097, 0.6262, 0.6891], ["B", 0.1183, 0.3437, 0.1232], ["O", 0.1108, 0.3532, 0.2339], ["B", 0.5497, 0.0174, 0.8197], ["O", 0.439, 0.8927, 0.3457], ["O", 0.1603, 0.8987, 0.9665], ["B", 0.9535, 0.9963, 0.7373], ["B", 0.2637, 0.9613, 0.6218], ["B", 0.1745, 0.4476, 0.8025], ["O", 0.104, 0.3857, 0.747], ["O", 0.2799, 0.8535, 0.6015], ["Si", 0.4793, 0.0141, 0.6108], ["O", 0.646, 0.24, 0.4855], ["B", 0.6619, 0.7785, 0.7248], ["O", 0.8746, 0.8907, 0.1606], ["O", 0.7365, 0.607, 0.3656], ["O", 0.9674, 0.0697, 0.6539], ["B", 0.0979, 0.7734, 0.3817], ["O", 0.4356, 0.9064, 0.1534], ["B", 0.5098, 0.4468, 0.0084], ["Si", 0.4274, 0.5201, 0.3826], ["B", 0.2042, 0.0241, 0.2163], ["B", 0.708, 0.258, 0.7497], ["B", 0.1008, 0.0715, 0.3652], ["O", 0.1577, 0.7034, 0.3196], ["B", 0.7398, 0.2863, 0.4468], ["O", 0.5924, 0.4674, 0.0597], ["O", 0.1069, 0.0116, 0.2723], ["O", 0.8145, 0.3262, 0.5191], ["O", 0.5593, 0.0584, 0.9092], ["O", 0.6792, 0.1856, 0.6709], ["O", 0.7026, 0.6749, 0.9845], ["O", 0.5388, 0.9728, 0.7233], ["B", 0.9924, 0.3876, 0.7519], ["B", 0.372, 0.6502, 0.553], ["O", 0.7279, 0.9922, 0.2272], ["O", 0.6948, 0.5492, 0.8395], ["O", 0.2878, 0.2969, 0.4719], ["O", 0.4554, 0.3989, 0.4366], ["B", 0.6165, 0.1894, 0.578], ["O", 0.4059, 0.654, 0.6577], ["O", 0.5311, 0.5198, 0.7123], ["O", 0.2713, 0.4053, 0.8408], ["O", 0.5215, 0.1321, 0.5761], ["O", 0.9942, 0.5728, 0.0913], ["O", 0.1133, 0.208, 0.5682], ["O", 0.3261, 0.8035, 0.0045], ["O", 0.1696, 0.5913, 0.1638], ["O", 0.8317, 0.1134, 0.4193], ["B", 0.8264, 0.6159, 0.4323], ["O", 0.8036, 0.2419, 0.8015], ["Si", 0.1605, 0.2627, 0.4578], ["O", 0.1253, 0.4343, 0.0578], ["B", 0.8532, 0.8888, 0.0523], ["B", 0.1257, 0.1357, 0.0724], ["O", 0.3006, 0.4705, 0.3735], ["O", 0.0021, 0.8142, 0.3427], ["B", 0.3443, 0.3801, 0.4291], ["O", 0.8674, 0.5315, 0.4901], ["O", 0.1515, 0.556, 0.8199], ["O", 0.8182, 0.5233, 0.9809], ["O", 0.642, 0.3462, 0.7733], ["O", 0.2685, 0.6798, 0.525], ["Si", 0.0455, 0.9617, 0.9472], ["B", 0.7992, 0.9025, 0.6477], ["B", 0.7235, 0.2339, 0.2571], ["O", 0.948, 0.358, 0.8499], ["B", 0.0931, 0.4184, 0.3232], ["O", 0.4408, 0.6147, 0.4723], ["B", 0.3356, 0.4691, 0.9034], ["B", 0.8275, 0.3054, 0.0932], ["B", 0.8205, 0.0403, 0.4871], ["O", 0.7692, 0.2364, 0.1562], ["O", 0.9394, 0.8937, 0.9825], ["O", 0.6736, 0.8165, 0.8271], ["Si", 0.4391, 0.8035, 0.0719], ["B", 0.8042, 0.9147, 0.2428], ["O", 0.7276, 0.8193, 0.6451], ["O", 0.5066, 0.9236, 0.5205], ["B", 0.5239, 0.6379, 0.2085], ["O", 0.187, 0.724, 0.8973], ["Si", 0.8383, 0.4399, 0.5779], ["O", 0.4841, 0.5541, 0.2718], ["O", 0.1371, 0.8126, 0.4782], ["O", 0.8797, 0.712, 0.4442], ["B", 0.1343, 0.6084, 0.2689], ["Si", 0.6655, 0.7973, 0.9564], ["O", 0.1579, 0.1678, 0.3657], ["O", 0.0752, 0.5286, 0.3209], ["O", 0.8137, 0.8594, 0.3392], ["B", 0.7357, 0.5812, 0.9367], ["O", 0.6314, 0.6634, 0.212], ["O", 0.1156, 0.2458, 0.0727], ["O", 0.3156, 0.5772, 0.92]]}, "structure_after_r2scan": {"lattice_angstrom": [[12.181, 0.044, -0.089], [0.044, 12.765, 0.085], [-0.089, 0.085, 12.404]], "sites_fractional": [["O", 0.622, 0.6904, 0.7119], ["B", 0.9294, 0.7812, 0.3576], ["B", 0.391, 0.9553, 0.2333], ["O", 0.8696, 0.9202, 0.7313], ["O", 0.1705, 0.1097, 0.1049], ["O", 0.3101, 0.0042, 0.1756], ["O", 0.7807, 0.3076, 0.3419], ["O", 0.0134, 0.0597, 0.0026], ["B", 0.7229, 0.6215, 0.2851], ["O", 0.6169, 0.9763, 0.3071], ["B", 0.2838, 0.7867, 0.4816], ["O", 0.8075, 0.594, 0.2203], ["O", 0.9293, 0.4343, 0.6875], ["Si", 0.0926, 0.0489, 0.5588], ["O", 0.1856, 0.9672, 0.6019], ["O", 0.7438, 0.8282, 0.015], ["O", 0.6956, 0.1438, 0.3083], ["O", 0.0895, 0.3283, 0.4198], ["B", 0.5294, 0.9874, 0.373], ["O", 0.0384, 0.9712, 0.8148], ["O", 0.4567, 0.6758, 0.1409], ["O", 0.3585, 0.0423, 0.5831], ["Si", 0.8502, 0.5356, 0.1139], ["O", 0.8377, 0.4112, 0.1312], ["O", 0.4298, 0.4407, 0.9629], ["B", 0.0733, 0.506, 0.1127], ["O", 0.0629, 0.0159, 0.4347], ["O", 0.5249, 0.8255, 0.0053], ["B", 0.2051, 0.625, 0.9156], ["B", 0.2132, 0.809, 0.9864], ["B", 0.7014, 0.0413, 0.2819], ["Si", 0.6321, 0.4622, 0.7615], ["O", 0.7171, 0.4753, 0.665], ["O", 0.7809, 0.2994, 0.9875], ["B", 0.8256, 0.3187, 0.8905], ["O", 0.7809, 0.99, 0.5703], ["B", 0.5303, 0.6334, 0.6941], ["B", 0.0579, 0.32, 0.1234], ["O", 0.0574, 0.3183, 0.2339], ["B", 0.5751, 0.0513, 0.7816], ["O", 0.4245, 0.9926, 0.3316], ["O", 0.1479, 0.897, 0.9882], ["B", 0.9675, 0.9733, 0.73], ["B", 0.2924, 0.9572, 0.5739], ["B", 0.1572, 0.4563, 0.8467], ["O", 0.0858, 0.3961, 0.7936], ["O", 0.3335, 0.8639, 0.5397], ["Si", 0.489, 0.0571, 0.5758], ["O", 0.6593, 0.2771, 0.4846], ["B", 0.6585, 0.7893, 0.7306], ["O", 0.8825, 0.8652, 0.1423], ["O", 0.7408, 0.622, 0.3942], ["O", 0.9901, 0.0288, 0.6373], ["B", 0.1274, 0.7456, 0.3572], ["O", 0.4411, 0.8683, 0.1953], ["B", 0.5104, 0.4602, 0.0288], ["Si", 0.4323, 0.4961, 0.3875], ["B", 0.2048, 0.0375, 0.1791], ["B", 0.6873, 0.2669, 0.7492], ["B", 0.1215, 0.0528, 0.3486], ["O", 0.1605, 0.6484, 0.3304], ["B", 0.7584, 0.3143, 0.4499], ["O", 0.5892, 0.4736, 0.0892], ["O", 0.1333, 0.9984, 0.2561], ["O", 0.8249, 0.3742, 0.5123], ["O", 0.6065, 0.0883, 0.8666], ["O", 0.6791, 0.204, 0.6615], ["O", 0.6325, 0.6631, 0.9392], ["O", 0.5418, 0.0113, 0.6904], ["B", 0.9731, 0.4043, 0.784], ["B", 0.4158, 0.6457, 0.5359], ["O", 0.7896, 0.0013, 0.2294], ["O", 0.6872, 0.4974, 0.8743], ["O", 0.2952, 0.2757, 0.463], ["O", 0.4607, 0.3709, 0.4122], ["B", 0.6185, 0.2237, 0.5685], ["O", 0.4439, 0.6773, 0.6366], ["O", 0.5236, 0.5325, 0.7316], ["O", 0.2619, 0.4201, 0.8721], ["O", 0.5168, 0.1787, 0.5597], ["O", 0.9795, 0.5633, 0.1055], ["O", 0.1324, 0.1699, 0.5582], ["O", 0.3127, 0.8045, 0.0369], ["O", 0.1594, 0.5461, 0.172], ["O", 0.8644, 0.1519, 0.4887], ["B", 0.8347, 0.6332, 0.4567], ["O", 0.7845, 0.2666, 0.8027], ["Si", 0.171, 0.2324, 0.4507], ["O", 0.0818, 0.4091, 0.0661], ["B", 0.849, 0.8576, 0.0378], ["B", 0.0701, 0.1329, 0.0599], ["O", 0.3015, 0.4583, 0.3955], ["O", 0.0319, 0.7896, 0.3177], ["B", 0.3478, 0.3603, 0.4251], ["O", 0.8551, 0.5738, 0.5462], ["O", 0.1294, 0.558, 0.8729], ["O", 0.7938, 0.5815, 0.006], ["O", 0.6042, 0.3385, 0.7696], ["O", 0.3314, 0.6902, 0.4782], ["Si", 0.0319, 0.9478, 0.9444], ["B", 0.7899, 0.9169, 0.6534], ["B", 0.7464, 0.2329, 0.2718], ["O", 0.9149, 0.3809, 0.875], ["B", 0.0699, 0.3792, 0.3239], ["O", 0.4723, 0.5661, 0.4887], ["B", 0.3324, 0.4844, 0.9241], ["B", 0.7927, 0.3206, 0.0942], ["B", 0.832, 0.0729, 0.5348], ["O", 0.7585, 0.2441, 0.1632], ["O", 0.9248, 0.875, 0.9598], ["O", 0.6417, 0.8369, 0.8268], ["Si", 0.433, 0.7924, 0.0922], ["B", 0.8382, 0.9052, 0.2329], ["O", 0.715, 0.8393, 0.6514], ["O", 0.5458, 0.9915, 0.4819], ["B", 0.5188, 0.6243, 0.2183], ["O", 0.1723, 0.725, 0.9313], ["Si", 0.8313, 0.4624, 0.6028], ["O", 0.4681, 0.5455, 0.2753], ["O", 0.1912, 0.8079, 0.4222], ["O", 0.912, 0.7067, 0.4352], ["B", 0.1288, 0.5613, 0.2776], ["Si", 0.6374, 0.7894, 0.9495], ["O", 0.1758, 0.1467, 0.3548], ["O", 0.0645, 0.4868, 0.3262], ["O", 0.8472, 0.8492, 0.3275], ["B", 0.703, 0.5798, 0.9418], ["O", 0.6239, 0.6523, 0.2407], ["O", 0.0296, 0.2324, 0.0669], ["O", 0.3099, 0.5881, 0.9406]]}, "run_times": ["r²SCAN and HSE06 on the channel's crystal in our DFT code (8 atoms): 120 s on 16 vCPUs (Intel Xeon).", "melt, quench and vibrations of the glass with PET-MAD, 6 runs (130 atoms): 3,027 to 3,882 s each on 4 vCPUs (AMD EPYC).", "r²SCAN relaxation of the glass in our DFT code, 6 runs (130 atoms): 197 to 810 s each on 16 vCPUs (AMD EPYC, Intel Xeon).", "levels of the glass in our DFT code, once with HSE06 and twice with dielectric-dependent PBE0, 6 runs (130 atoms): 247 to 446 s each on 16 vCPUs (AMD EPYC).", "melt and quench of the insulator on the channel with PET-MAD, 10 runs (247 atoms): 653 to 1,836 s each on 16 vCPUs (AMD EPYC, Intel Xeon).", "r²SCAN relaxation of the stack in our DFT code, 10 runs (247 atoms): 145 to 438 s each on 16 vCPUs (AMD EPYC, Intel Xeon)."]}